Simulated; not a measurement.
{"series": "dissociative adsorption, as the face changes (reaction: SiHCl₃(g) → SiHCl₂* + Cl*; crystal: Si; cover of the other sites: H; site's atoms: Ge and Ge)", "what_changes": "the face", "about": "These values are gathered from the members' own records, and the series may have further members that aren't given here. A pair of members is compared in the methods that have both. The methods disagree on it if two put it in opposite orders, each by more than any stated margin, and it's otherwise too close to tell if one is within that margin. Signs are counted likewise. A percentage is null where the mean size is within the margin. Agreement between methods doesn't show that they're right.", "quantities": [{"quantity": "the barrier from the lowest earlier minimum on the surface to the saddle, in eV", "methods_and_checks": [{"for": ["(001)-2×1 with rebonded SB steps, at two neighbouring rebonded atoms at a step's foot (bare Ge and bare Ge)", "(001)-2×1, at the two atoms of one dimer (bare Ge and bare Ge)"], "about": "Plane-wave PAW DFT on slabs in the DFT code, with no zero-point terms. A learned potential proposed the structures, r²SCAN+rVV10 converged them, and any other method is a single point on those. This sort of step missed our check against measurements. Against 3 measured activation energies of hydrides' and HCl's sticking on Si(001) and Ge(001), with zero-point terms added and the lowest of our mechanisms for each, r²SCAN+rVV10 was off by 0.33 eV on average (98% of their mean size), and too low in each. On the same structures the error was 0.26 eV (77%) in HSE06-D3(BJ), 0.21 eV (62%) in rev-vdW-DF2, 0.19 eV (57%) in RPBE. An apparent activation energy of sticking is only a rough measure of the saddle's energy from the gas. RPBE has no dispersion term, so can put a state that dispersion binds, as it does a large adsorbed molecule, far too high. The methods' agreement is therefore also counted without it."}, {"for": ["(110), at two bonded surface atoms (bare Ge and bare Ge)"], "about": "Plane-wave PAW DFT on slabs in the DFT code, with no zero-point terms. A learned potential proposed the structures, r²SCAN+rVV10 converged them, and any other method is a single point on those. This sort of step missed our check against measurements. Against 3 measured activation energies of hydrides' and HCl's sticking on Si(001) and Ge(001), with zero-point terms added and the lowest of our mechanisms for each, r²SCAN+rVV10 was off by 0.33 eV on average (98% of their mean size), and too low in each. On the same structures the error was 0.26 eV (77%) in HSE06-D3(BJ), 0.21 eV (62%) in rev-vdW-DF2, 0.19 eV (57%) in RPBE. An apparent activation energy of sticking is only a rough measure of the saddle's energy from the gas. RPBE has no dispersion term, so can put a state that dispersion binds, as it does a large adsorbed molecule, far too high. The methods' agreement is therefore also counted without it. A value “on a cluster” is a hybrid's on the slab, corrected to the named method on a cluster that is cut from it, and so isn't independent of that hybrid's."}], "members": [{"member": "(001)-2×1 with rebonded SB steps, at two neighbouring rebonded atoms at a step's foot (bare Ge and bare Ge)", "r²SCAN+rVV10": 0.26, "HSE06-D3(BJ)": 0.21, "rev-vdW-DF2": 0.1, "RPBE": 0.18}, {"member": "(001)-2×1, at the two atoms of one dimer (bare Ge and bare Ge)", "r²SCAN+rVV10": 0.36, "HSE06-D3(BJ)": 0.36, "rev-vdW-DF2": 0.41, "RPBE": 0.5, "ωB97M-V": 0.46}, {"member": "(110), at two bonded surface atoms (bare Ge and bare Ge)", "r²SCAN+rVV10": 0.42, "CCSD(T) on a cluster": 0.52, "HSE06-D3(BJ)": 0.44, "rev-vdW-DF2": 0.47, "RPBE": 0.65, "ωB97M-V on a cluster": 0.5}], "agreement": {"margin": 0.03, "all methods but RPBE and CCSD(T) on a cluster and ωB97M-V on a cluster": {"on_each_member's_sign": {"agree": 3, "disagree": 0}, "on_each_pair's_order": {"agree": 3, "disagree": 0}}, "all methods": {"on_each_member's_sign": {"agree": 3, "disagree": 0}, "on_each_pair's_order": {"agree": 3, "disagree": 0}}, "HSE06-D3(BJ) against r²SCAN+rVV10": {"on_each_member's_sign": {"agree": 3, "disagree": 0}, "on_each_pair's_order": {"agree": 3, "disagree": 0}, "mean_difference": -0.01, "mean_absolute_difference_as_percent_of_the_mean_size": 6.7, "mean_absolute_difference_in_changes_between_members_as_percent_of_their_mean_size": 43.8}, "rev-vdW-DF2 against r²SCAN+rVV10": {"on_each_member's_sign": {"agree": 3, "disagree": 0}, "on_each_pair's_order": {"agree": 3, "disagree": 0}, "mean_difference": -0.02, "mean_absolute_difference_as_percent_of_the_mean_size": 25.0, "mean_absolute_difference_in_changes_between_members_as_percent_of_their_mean_size": 131.2}, "RPBE against r²SCAN+rVV10": {"on_each_member's_sign": {"agree": 3, "disagree": 0}, "on_each_pair's_order": {"agree": 3, "disagree": 0}, "mean_difference": 0.0967, "mean_absolute_difference_as_percent_of_the_mean_size": 43.3, "mean_absolute_difference_in_changes_between_members_as_percent_of_their_mean_size": 193.8}}}, {"quantity": "the largest rise on the whole way from the reactants to the products, any desorption included, in eV", "methods_and_checks": [{"for": ["(001)-2×1 with rebonded SB steps, at two neighbouring rebonded atoms at a step's foot (bare Ge and bare Ge)", "(001)-2×1, at the two atoms of one dimer (bare Ge and bare Ge)"], "about": "Plane-wave PAW DFT on slabs in the DFT code, with no zero-point terms. A learned potential proposed the structures, r²SCAN+rVV10 converged them, and any other method is a single point on those. This sort of step missed our check against measurements. Against 3 measured activation energies of hydrides' and HCl's sticking on Si(001) and Ge(001), with zero-point terms added and the lowest of our mechanisms for each, r²SCAN+rVV10 was off by 0.33 eV on average (98% of their mean size), and too low in each. On the same structures the error was 0.26 eV (77%) in HSE06-D3(BJ), 0.21 eV (62%) in rev-vdW-DF2, 0.19 eV (57%) in RPBE. An apparent activation energy of sticking is only a rough measure of the saddle's energy from the gas. RPBE has no dispersion term, so can put a state that dispersion binds, as it does a large adsorbed molecule, far too high. The methods' agreement is therefore also counted without it."}, {"for": ["(110), at two bonded surface atoms (bare Ge and bare Ge)"], "about": "Plane-wave PAW DFT on slabs in the DFT code, with no zero-point terms. A learned potential proposed the structures, r²SCAN+rVV10 converged them, and any other method is a single point on those. This sort of step missed our check against measurements. Against 3 measured activation energies of hydrides' and HCl's sticking on Si(001) and Ge(001), with zero-point terms added and the lowest of our mechanisms for each, r²SCAN+rVV10 was off by 0.33 eV on average (98% of their mean size), and too low in each. On the same structures the error was 0.26 eV (77%) in HSE06-D3(BJ), 0.21 eV (62%) in rev-vdW-DF2, 0.19 eV (57%) in RPBE. An apparent activation energy of sticking is only a rough measure of the saddle's energy from the gas. RPBE has no dispersion term, so can put a state that dispersion binds, as it does a large adsorbed molecule, far too high. The methods' agreement is therefore also counted without it. A value “on a cluster” is a hybrid's on the slab, corrected to the named method on a cluster that is cut from it, and so isn't independent of that hybrid's."}], "members": [{"member": "(001)-2×1 with rebonded SB steps, at two neighbouring rebonded atoms at a step's foot (bare Ge and bare Ge)", "r²SCAN+rVV10": 0.26, "HSE06-D3(BJ)": 0.21, "rev-vdW-DF2": 0.1, "RPBE": 0.43}, {"member": "(001)-2×1, at the two atoms of one dimer (bare Ge and bare Ge)", "r²SCAN+rVV10": 0.36, "HSE06-D3(BJ)": 0.36, "rev-vdW-DF2": 0.41, "RPBE": 0.65, "ωB97M-V": 0.46}, {"member": "(110), at two bonded surface atoms (bare Ge and bare Ge)", "r²SCAN+rVV10": 0.42, "CCSD(T) on a cluster": 0.52, "HSE06-D3(BJ)": 0.44, "rev-vdW-DF2": 0.47, "RPBE": 0.88, "ωB97M-V on a cluster": 0.5}], "agreement": {"margin": 0.03, "all methods but RPBE and CCSD(T) on a cluster and ωB97M-V on a cluster": {"on_each_member's_sign": {"agree": 3, "disagree": 0}, "on_each_pair's_order": {"agree": 3, "disagree": 0}}, "all methods": {"on_each_member's_sign": {"agree": 3, "disagree": 0}, "on_each_pair's_order": {"agree": 3, "disagree": 0}}, "HSE06-D3(BJ) against r²SCAN+rVV10": {"on_each_member's_sign": {"agree": 3, "disagree": 0}, "on_each_pair's_order": {"agree": 3, "disagree": 0}, "mean_difference": -0.01, "mean_absolute_difference_as_percent_of_the_mean_size": 6.7, "mean_absolute_difference_in_changes_between_members_as_percent_of_their_mean_size": 43.8}, "rev-vdW-DF2 against r²SCAN+rVV10": {"on_each_member's_sign": {"agree": 3, "disagree": 0}, "on_each_pair's_order": {"agree": 3, "disagree": 0}, "mean_difference": -0.02, "mean_absolute_difference_as_percent_of_the_mean_size": 25.0, "mean_absolute_difference_in_changes_between_members_as_percent_of_their_mean_size": 131.2}, "RPBE against r²SCAN+rVV10": {"on_each_member's_sign": {"agree": 3, "disagree": 0}, "on_each_pair's_order": {"agree": 3, "disagree": 0}, "mean_difference": 0.307, "mean_absolute_difference_as_percent_of_the_mean_size": 88.5, "mean_absolute_difference_in_changes_between_members_as_percent_of_their_mean_size": 181.3}}}, {"quantity": "the saddle's energy from the gas, in eV", "methods_and_checks": [{"for": ["(001)-2×1 with rebonded SB steps, at two neighbouring rebonded atoms at a step's foot (bare Ge and bare Ge)", "(001)-2×1, at the two atoms of one dimer (bare Ge and bare Ge)"], "about": "Plane-wave PAW DFT on slabs in the DFT code, with no zero-point terms. A learned potential proposed the structures, r²SCAN+rVV10 converged them, and any other method is a single point on those. This sort of step missed our check against measurements. Against 3 measured activation energies of hydrides' and HCl's sticking on Si(001) and Ge(001), with zero-point terms added and the lowest of our mechanisms for each, r²SCAN+rVV10 was off by 0.33 eV on average (98% of their mean size), and too low in each. On the same structures the error was 0.26 eV (77%) in HSE06-D3(BJ), 0.21 eV (62%) in rev-vdW-DF2, 0.19 eV (57%) in RPBE. An apparent activation energy of sticking is only a rough measure of the saddle's energy from the gas. RPBE has no dispersion term, so can put a state that dispersion binds, as it does a large adsorbed molecule, far too high. The methods' agreement is therefore also counted without it."}, {"for": ["(110), at two bonded surface atoms (bare Ge and bare Ge)"], "about": "Plane-wave PAW DFT on slabs in the DFT code, with no zero-point terms. A learned potential proposed the structures, r²SCAN+rVV10 converged them, and any other method is a single point on those. This sort of step missed our check against measurements. Against 3 measured activation energies of hydrides' and HCl's sticking on Si(001) and Ge(001), with zero-point terms added and the lowest of our mechanisms for each, r²SCAN+rVV10 was off by 0.33 eV on average (98% of their mean size), and too low in each. On the same structures the error was 0.26 eV (77%) in HSE06-D3(BJ), 0.21 eV (62%) in rev-vdW-DF2, 0.19 eV (57%) in RPBE. An apparent activation energy of sticking is only a rough measure of the saddle's energy from the gas. RPBE has no dispersion term, so can put a state that dispersion binds, as it does a large adsorbed molecule, far too high. The methods' agreement is therefore also counted without it. A value “on a cluster” is a hybrid's on the slab, corrected to the named method on a cluster that is cut from it, and so isn't independent of that hybrid's."}], "members": [{"member": "(001)-2×1 with rebonded SB steps, at two neighbouring rebonded atoms at a step's foot (bare Ge and bare Ge)", "r²SCAN+rVV10": -0.13, "HSE06-D3(BJ)": -0.36, "rev-vdW-DF2": -0.32, "RPBE": 0.43}, {"member": "(001)-2×1, at the two atoms of one dimer (bare Ge and bare Ge)", "r²SCAN+rVV10": -0.04, "HSE06-D3(BJ)": -0.18, "rev-vdW-DF2": 0.02, "RPBE": 0.65, "ωB97M-V": -0.06}, {"member": "(110), at two bonded surface atoms (bare Ge and bare Ge)", "r²SCAN+rVV10": 0.05, "CCSD(T) on a cluster": 0.08, "HSE06-D3(BJ)": -0.08, "rev-vdW-DF2": 0.12, "RPBE": 0.88, "ωB97M-V on a cluster": 0.01}], "agreement": {"margin": 0.03, "all methods but RPBE and CCSD(T) on a cluster and ωB97M-V on a cluster": {"on_each_member's_sign": {"agree": 1, "disagree": 1, "too_close_to_tell": 1}, "on_each_pair's_order": {"agree": 3, "disagree": 0}}, "all methods": {"on_each_member's_sign": {"agree": 0, "disagree": 3}, "on_each_pair's_order": {"agree": 3, "disagree": 0}}, "HSE06-D3(BJ) against r²SCAN+rVV10": {"on_each_member's_sign": {"agree": 2, "disagree": 1}, "on_each_pair's_order": {"agree": 3, "disagree": 0}, "mean_difference": -0.167, "mean_absolute_difference_as_percent_of_the_mean_size": 227.3, "mean_absolute_difference_in_changes_between_members_as_percent_of_their_mean_size": 55.6}, "rev-vdW-DF2 against r²SCAN+rVV10": {"on_each_member's_sign": {"agree": 2, "disagree": 0, "too_close_to_tell": 1}, "on_each_pair's_order": {"agree": 3, "disagree": 0}, "mean_difference": -0.02, "mean_absolute_difference_as_percent_of_the_mean_size": 145.5, "mean_absolute_difference_in_changes_between_members_as_percent_of_their_mean_size": 144.4}, "RPBE against r²SCAN+rVV10": {"on_each_member's_sign": {"agree": 1, "disagree": 2}, "on_each_pair's_order": {"agree": 3, "disagree": 0}, "mean_difference": 0.693, "mean_absolute_difference_as_percent_of_the_mean_size": 945.5, "mean_absolute_difference_in_changes_between_members_as_percent_of_their_mean_size": 150.0}}}, {"quantity": "the adsorption energy, in eV", "methods_and_checks": [{"for": ["(001)-2×1 with rebonded SB steps, at two neighbouring rebonded atoms at a step's foot (bare Ge and bare Ge)", "(001)-2×1, at the two atoms of one dimer (bare Ge and bare Ge)"], "about": "Plane-wave PAW DFT on slabs in the DFT code, with no zero-point terms. A learned potential proposed the structures, r²SCAN+rVV10 converged them, and any other method is a single point on those. This sort of step missed our check against measurements. Against 3 measured activation energies of hydrides' and HCl's sticking on Si(001) and Ge(001), with zero-point terms added and the lowest of our mechanisms for each, r²SCAN+rVV10 was off by 0.33 eV on average (98% of their mean size), and too low in each. On the same structures the error was 0.26 eV (77%) in HSE06-D3(BJ), 0.21 eV (62%) in rev-vdW-DF2, 0.19 eV (57%) in RPBE. An apparent activation energy of sticking is only a rough measure of the saddle's energy from the gas. RPBE has no dispersion term, so can put a state that dispersion binds, as it does a large adsorbed molecule, far too high. The methods' agreement is therefore also counted without it."}, {"for": ["(110), at two bonded surface atoms (bare Ge and bare Ge)"], "about": "Plane-wave PAW DFT on slabs in the DFT code, with no zero-point terms. A learned potential proposed the structures, r²SCAN+rVV10 converged them, and any other method is a single point on those. This sort of step missed our check against measurements. Against 3 measured activation energies of hydrides' and HCl's sticking on Si(001) and Ge(001), with zero-point terms added and the lowest of our mechanisms for each, r²SCAN+rVV10 was off by 0.33 eV on average (98% of their mean size), and too low in each. On the same structures the error was 0.26 eV (77%) in HSE06-D3(BJ), 0.21 eV (62%) in rev-vdW-DF2, 0.19 eV (57%) in RPBE. An apparent activation energy of sticking is only a rough measure of the saddle's energy from the gas. RPBE has no dispersion term, so can put a state that dispersion binds, as it does a large adsorbed molecule, far too high. The methods' agreement is therefore also counted without it. A value “on a cluster” is a hybrid's on the slab, corrected to the named method on a cluster that is cut from it, and so isn't independent of that hybrid's."}], "members": [{"member": "(001)-2×1 with rebonded SB steps, at two neighbouring rebonded atoms at a step's foot (bare Ge and bare Ge)", "r²SCAN+rVV10": -0.4, "HSE06-D3(BJ)": -0.57, "rev-vdW-DF2": -0.41, "RPBE": 0.25}, {"member": "(001)-2×1, at the two atoms of one dimer (bare Ge and bare Ge)", "r²SCAN+rVV10": -0.4, "HSE06-D3(BJ)": -0.54, "rev-vdW-DF2": -0.39, "RPBE": 0.15, "ωB97M-V": -0.52}, {"member": "(110), at two bonded surface atoms (bare Ge and bare Ge)", "r²SCAN+rVV10": -0.37, "CCSD(T) on a cluster": -0.44, "HSE06-D3(BJ)": -0.52, "rev-vdW-DF2": -0.35, "RPBE": 0.23, "ωB97M-V on a cluster": -0.49}], "agreement": {"margin": 0.03, "all methods but RPBE and CCSD(T) on a cluster and ωB97M-V on a cluster": {"on_each_member's_sign": {"agree": 3, "disagree": 0}, "on_each_pair's_order": {"agree": 0, "disagree": 0, "too_close_to_tell": 3}}, "all methods": {"on_each_member's_sign": {"agree": 0, "disagree": 3}, "on_each_pair's_order": {"agree": 0, "disagree": 0, "too_close_to_tell": 3}}, "HSE06-D3(BJ) against r²SCAN+rVV10": {"on_each_member's_sign": {"agree": 3, "disagree": 0}, "on_each_pair's_order": {"agree": 0, "disagree": 0, "too_close_to_tell": 3}, "mean_difference": -0.153, "mean_absolute_difference_as_percent_of_the_mean_size": 39.3, "mean_absolute_difference_in_changes_between_members_as_percent_of_their_mean_size": null}, "rev-vdW-DF2 against r²SCAN+rVV10": {"on_each_member's_sign": {"agree": 3, "disagree": 0}, "on_each_pair's_order": {"agree": 0, "disagree": 0, "too_close_to_tell": 3}, "mean_difference": 0.00667, "mean_absolute_difference_as_percent_of_the_mean_size": 3.4, "mean_absolute_difference_in_changes_between_members_as_percent_of_their_mean_size": null}, "RPBE against r²SCAN+rVV10": {"on_each_member's_sign": {"agree": 0, "disagree": 3}, "on_each_pair's_order": {"agree": 0, "disagree": 0, "too_close_to_tell": 3}, "mean_difference": 0.6, "mean_absolute_difference_as_percent_of_the_mean_size": 153.8, "mean_absolute_difference_in_changes_between_members_as_percent_of_their_mean_size": null}}}, {"quantity": "the reaction energy, in eV", "methods_and_checks": [{"for": ["(001)-2×1 with rebonded SB steps, at two neighbouring rebonded atoms at a step's foot (bare Ge and bare Ge)", "(001)-2×1, at the two atoms of one dimer (bare Ge and bare Ge)"], "about": "Plane-wave PAW DFT on slabs in the DFT code, with no zero-point terms. A learned potential proposed the structures, r²SCAN+rVV10 converged them, and any other method is a single point on those. This sort of step missed our check against measurements. Against 3 measured activation energies of hydrides' and HCl's sticking on Si(001) and Ge(001), with zero-point terms added and the lowest of our mechanisms for each, r²SCAN+rVV10 was off by 0.33 eV on average (98% of their mean size), and too low in each. On the same structures the error was 0.26 eV (77%) in HSE06-D3(BJ), 0.21 eV (62%) in rev-vdW-DF2, 0.19 eV (57%) in RPBE. An apparent activation energy of sticking is only a rough measure of the saddle's energy from the gas. RPBE has no dispersion term, so can put a state that dispersion binds, as it does a large adsorbed molecule, far too high. The methods' agreement is therefore also counted without it."}, {"for": ["(110), at two bonded surface atoms (bare Ge and bare Ge)"], "about": "Plane-wave PAW DFT on slabs in the DFT code, with no zero-point terms. A learned potential proposed the structures, r²SCAN+rVV10 converged them, and any other method is a single point on those. This sort of step missed our check against measurements. Against 3 measured activation energies of hydrides' and HCl's sticking on Si(001) and Ge(001), with zero-point terms added and the lowest of our mechanisms for each, r²SCAN+rVV10 was off by 0.33 eV on average (98% of their mean size), and too low in each. On the same structures the error was 0.26 eV (77%) in HSE06-D3(BJ), 0.21 eV (62%) in rev-vdW-DF2, 0.19 eV (57%) in RPBE. An apparent activation energy of sticking is only a rough measure of the saddle's energy from the gas. RPBE has no dispersion term, so can put a state that dispersion binds, as it does a large adsorbed molecule, far too high. The methods' agreement is therefore also counted without it. A value “on a cluster” is a hybrid's on the slab, corrected to the named method on a cluster that is cut from it, and so isn't independent of that hybrid's."}], "members": [{"member": "(001)-2×1 with rebonded SB steps, at two neighbouring rebonded atoms at a step's foot (bare Ge and bare Ge)", "r²SCAN+rVV10": -1.97, "HSE06-D3(BJ)": -2.24, "rev-vdW-DF2": -1.92, "RPBE": -1.18}, {"member": "(001)-2×1, at the two atoms of one dimer (bare Ge and bare Ge)", "r²SCAN+rVV10": -1.77, "HSE06-D3(BJ)": -2.02, "rev-vdW-DF2": -1.55, "RPBE": -0.74, "ωB97M-V": -1.94}, {"member": "(110), at two bonded surface atoms (bare Ge and bare Ge)", "r²SCAN+rVV10": -1.63, "CCSD(T) on a cluster": -1.77, "HSE06-D3(BJ)": -1.86, "rev-vdW-DF2": -1.38, "RPBE": -0.45, "ωB97M-V on a cluster": -1.78}], "agreement": {"margin": 0.03, "all methods but RPBE and CCSD(T) on a cluster and ωB97M-V on a cluster": {"on_each_member's_sign": {"agree": 3, "disagree": 0}, "on_each_pair's_order": {"agree": 3, "disagree": 0}}, "all methods": {"on_each_member's_sign": {"agree": 3, "disagree": 0}, "on_each_pair's_order": {"agree": 3, "disagree": 0}}, "HSE06-D3(BJ) against r²SCAN+rVV10": {"on_each_member's_sign": {"agree": 3, "disagree": 0}, "on_each_pair's_order": {"agree": 3, "disagree": 0}, "mean_difference": -0.25, "mean_absolute_difference_as_percent_of_the_mean_size": 14.0, "mean_absolute_difference_in_changes_between_members_as_percent_of_their_mean_size": 11.8}, "rev-vdW-DF2 against r²SCAN+rVV10": {"on_each_member's_sign": {"agree": 3, "disagree": 0}, "on_each_pair's_order": {"agree": 3, "disagree": 0}, "mean_difference": 0.173, "mean_absolute_difference_as_percent_of_the_mean_size": 9.7, "mean_absolute_difference_in_changes_between_members_as_percent_of_their_mean_size": 58.8}, "RPBE against r²SCAN+rVV10": {"on_each_member's_sign": {"agree": 3, "disagree": 0}, "on_each_pair's_order": {"agree": 3, "disagree": 0}, "mean_difference": 1.0, "mean_absolute_difference_as_percent_of_the_mean_size": 55.9, "mean_absolute_difference_in_changes_between_members_as_percent_of_their_mean_size": 114.7}}}]}